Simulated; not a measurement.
{"title": "Ga(CH₃)₃(g) → Ga(CH₃)₂* + CH₃*, at two bonded surface atoms (bare Ga and bare As) on GaAs(110)", "sort": "dissociative adsorption", "process": "epitaxy on GaAs from the vapour, or its doping, pretreatment or contamination", "equation": "Ga(CH₃)₃(g) → Ga(CH₃)₂* + CH₃*", "surface": "GaAs(110): unreconstructed, and the face of cleavage rather than the usual one of growth. It is clean. The site is two bonded surface atoms (Ga and As), which are bare. In the equation, * marks a group on the surface.", "molecules": ["trimethylgallium"], "series": [{"series": "dissociative adsorption, as the face changes (reaction: Ga(CH₃)₃(g) → Ga(CH₃)₂* + CH₃*; crystal: GaAs; cover of the other sites: none)", "what_changes": "the face", "here": "(110), at two bonded surface atoms (bare Ga and bare As)"}, {"series": "dissociative adsorption, as the reaction changes (crystal: GaAs; face: (110); cover of the other sites: none; at two bonded surface atoms (bare Ga and bare As))", "what_changes": "the reaction", "here": "Ga(CH₃)₃(g) → Ga(CH₃)₂* + CH₃*"}, {"series": "dissociative adsorption, as the crystal changes (reaction: Ga(CH₃)₃(g) → Ga(CH₃)₂* + CH₃*; face: (110); cover of the other sites: none; site: two bonded surface atoms)", "what_changes": "the crystal", "here": "GaAs, at two bonded surface atoms (bare Ga and bare As)"}, {"series": "dissociative adsorption, as the site changes (reaction: Ga(CH₃)₃(g) → Ga(CH₃)₂* + CH₃*; crystal: GaAs; face: (110); cover of the other sites: none)", "what_changes": "the site", "here": "at two bonded surface atoms (bare Ga and bare As)"}, {"series": "dissociative adsorption, as the site's atoms change (reaction: Ga(CH₃)₃(g) → Ga(CH₃)₂* + CH₃*; crystal: GaAs; face: (110); cover of the other sites: none; site: two bonded surface atoms)", "what_changes": "the site's atoms", "here": "at two bonded surface atoms (bare Ga and bare As)"}, {"series": "dissociative adsorption, as the strain changes (reaction: Ga(CH₃)₃(g) → Ga(CH₃)₂* + CH₃*; crystal: GaAs; face: (110); cover of the other sites: none; at two bonded surface atoms (bare Ga and bare As))", "what_changes": "the strain", "here": "none"}], "method": {"slab": "The slab has 5 atomic layers, and was built at the bulk's r²SCAN+rVV10 lattice constants. Its lowest layer is held, as is the underside's ending of H. The top's reconstruction and cover were chosen, and weren't tested against others. For this record DFT relaxed all but the 24 held atoms of the slab's 72 (Ga₃₀As₃₀H₁₂), in a periodic cell of 11.98 by 11.30 Å at 90° (1.35 nm²) that is 27.5 Å high.", "dft": "Plane-wave PAW DFT in our DFT code, with a cutoff of 510 eV (around which the plane waves fade out), a 2×2 mesh of k-points shifted from Γ by 0.5 and 0.5 of a step, Gaussian smearing of 0.02 eV and a dipole correction. Each gas is one molecule in a box, at the same cutoff. Structures were converged on r²SCAN+rVV10's own forces, to 0.03 eV/Å unless a doubt says otherwise, by our optimiser, in which a learned potential only chooses the next point. Each energy is then a single point with a search for lower electronic states, magnetic ones included. The values in HSE06-D3(BJ), rev-vdW-DF2, RPBE and ωB97M-V are such single points on r²SCAN+rVV10's structures, and not those methods' own minima or saddles. RPBE has no dispersion term, so can put a state that dispersion binds, as it does a large adsorbed molecule, far too high.", "search": "Paths were searched with the potential PET-MAD (PET-MAD-S 1.6, learned from r²SCAN without spin), with D3(BJ) added. From 2 choices of reacting atoms it relaxed 104 poses with the bonds half made, tried to climb from 16 of them to saddles, and drove the bonds from 10 other starts, and found 10 paths, repeats included. The choices were of these sorts: Ga(CH₃)₂ goes to the Ga atom and CH₃ to the As atom; Ga(CH₃)₂ goes to the As atom and CH₃ to the Ga atom. One of the lowest paths was then tried in DFT. A lower path, or another reaction altogether, may exist. Any barrier between the gas and the path's start wasn't searched for in DFT.", "zero_point_terms": "They are harmonic, from the vibrations of 19 atoms at and around the reacting bonds, with all the others held. Each is for r²SCAN+rVV10's own states, and needn't suit a method whose value is between others.", "warnings": "The optimiser's points go through the program's interface for dynamics, which can warn of a trajectory's energy whenever the search jumps to an unrelated structure. A real change of electronic state at a given structure shows against its single point, and is then listed as a doubt."}, "known_errors": ["This sort of step missed our check against measurements. Against 3 measured activation energies of hydrides' and HCl's sticking on Si(001) and Ge(001), with zero-point terms added and the lowest of our mechanisms for each, r²SCAN+rVV10 was off by 0.33 eV on average (98% of their mean size), and too low in each. On the same structures the error was 0.26 eV (77%) in HSE06-D3(BJ), 0.21 eV (62%) in rev-vdW-DF2, 0.19 eV (57%) in RPBE. An apparent activation energy of sticking is only a rough measure of the saddle's energy from the gas.", "In 94 random steps of this kind, a second search with two to four times the tries found a path more than 0.1 eV lower, or one with no barrier, in 6, where barriers averaged 1.0 eV. Six slower ones hadn't ended, and neither search can find a mechanism that wasn't among its routes.", "On our structures, mostly of non-metals, VASP's single points repeated 133 of r²SCAN+rVV10's barriers to 0.008 eV on average (1% of their mean size), and 159 reaction energies to 0.012 eV (1%). A finer k-mesh moved such values by under 0.01 eV on average (under 1%), and by 0.17 eV at most.", "Energies are electronic ones, extrapolated to no smearing, with no zero-point, thermal or entropy terms and no spin–orbit coupling. They hold for this slab and coverage, and the slab's size wasn't varied for this case."], "doubts": ["Some of these results are doubtful; see the notes after them."], "reacting_bonds": {"site_and_mechanism": "Ga(CH₃)₂ goes to the As atom and CH₃ to the Ga atom", "bonds_to_form": ["Ga73–As2", "C74–Ga5"], "bonds_to_break": ["Ga73–C74"]}, "outcome": "No barrier was found along this path. DFT followed it downhill to the reacted state. It starts 0.30 eV below the reactants apart, with the gas's nearest atom 3.4 Å from one of the surface's. The gas can also stay whole, as the adsorbed complex, and the barrier from that is unknown.", "values": [{"quantity": "barrier from the path's start to its end", "definition": "No saddle was found, in r²SCAN+rVV10. The other methods didn't test that.", "eV": {"r²SCAN+rVV10": 0.0}}, {"quantity": "adsorption energy", "definition": "The energy of the adsorbed complex less that of the reactants apart. It's negative where the gas binds, before it reacts. Only places near the reacting sites were searched.", "eV": {"r²SCAN+rVV10": -0.98, "HSE06-D3(BJ)": -1.14, "rev-vdW-DF2": -0.76, "RPBE": 0.22, "ωB97M-V": -0.97}, "agreement": "The slab's 4 methods with dispersion agree on the sign, and span 0.38 eV, or 39% of r²SCAN+rVV10's value. RPBE, without dispersion, has the opposite sign to r²SCAN+rVV10.", "zero_point_term_to_add_eV": {"r²SCAN+rVV10": 0.04}}, {"quantity": "reaction energy", "definition": "The energy of the path's end less that of the reactants apart. It's negative where the step releases energy. The product is the minimum in which this path ends, and may not be the lowest.", "eV": {"r²SCAN+rVV10": -1.41, "HSE06-D3(BJ)": -1.64, "rev-vdW-DF2": -1.14, "RPBE": -0.08, "ωB97M-V": -1.48}, "agreement": "The slab's 4 methods with dispersion agree on the sign, and span 0.50 eV, or 35% of r²SCAN+rVV10's value. RPBE, without dispersion, has the same sign as r²SCAN+rVV10.", "zero_point_term_to_add_eV": {"r²SCAN+rVV10": 0.06}}], "states": {"about": "All of these are r²SCAN+rVV10's, unless a key names another method. An atom's number is its place in the cell, and a bonded neighbour is any atom within about 1.3 times the sum of the covalent radii, which at a saddle can be a mere contact. Energies count from the surface before the step, with any arriving gas far away. A slab's gap and edges are those of the whole thin slab at its k-points, surface states and underside included, so they aren't the material's own. Those points omit Γ, so they can overstate even the slab's gap, and serve only to compare states. Where a molecule has no bound empty level, its LUMO is a state of its box. The dipole is the whole cell's, and is positive where its positive end is on top.", "in_order": [{"state": "the surface before the step", "is": "a minimum", "bonded_neighbours_Å": {"As2": "Ga5 2.42, Ga4 2.42, Ga14 2.47", "Ga5": "As17 2.41, As2 2.42, As3 2.42"}, "bader_charges_e": {"As2": -0.63, "Ga5": 0.68}, "gap_eV": {"r²SCAN+rVV10": 1.73, "HSE06-D3(BJ)": 2.11}, "band_edges_from_the_vacuum_eV": {"r²SCAN+rVV10": {"highest_filled": -5.48, "lowest_empty": -3.75}, "HSE06-D3(BJ)": {"highest_filled": -5.66, "lowest_empty": -3.54}}, "dipole_e_Å": -0.12}, {"state": "the arriving gas", "is": "a molecule of GaC₃H₉", "lengths_Å": {"Ga73–C74": 1.96}, "bonded_neighbours_Å": {"Ga73": "C78 1.96, C74 1.96, C82 1.96", "C74": "H76 1.09, H77 1.09, H75 1.09, Ga73 1.96"}, "bader_charges_e": {"Ga73": 1.31, "C74": -0.41}, "homo_lumo_gap_eV": {"r²SCAN+rVV10": 5.45, "HSE06-D3(BJ)": 6.18}}, {"state": "the adsorbed complex", "is": "a minimum off the path, the lowest that was found with the gas whole and none of the step's bonds parted, which may lie at another site", "energy_eV": -0.98, "lengths_Å": {"Ga73–C74": 2.01, "Ga73–As2": 2.68, "H77–Ga10": 2.23}, "bonded_neighbours_Å": {"As2": "Ga4 2.42, Ga5 2.42, Ga14 2.48, Ga73 2.68", "Ga10": "As8 2.43, As7 2.43, As22 2.43", "Ga73": "C78 1.96, C82 2.01, C74 2.01, As2 2.68", "C74": "H76 1.09, H75 1.09, H77 1.10, Ga73 2.01", "H77": "C74 1.10"}, "bader_charges_e": {"As2": -0.75, "Ga10": 0.74, "Ga73": 1.27, "C74": -0.41, "H77": -0.07, "sum over the atoms from the gas": -0.1}, "gap_eV": {"r²SCAN+rVV10": 1.8, "HSE06-D3(BJ)": 2.19}, "dipole_e_Å": -0.09}, {"state": "the path's start", "is": "no minimum, but the point from which DFT's free relaxation began, as the potential's search placed it", "energy_eV": -0.3, "lengths_Å": {"Ga73–As2": 4.25, "C74–Ga5": 4.08, "Ga73–C74": 1.96}}, {"state": "the path's end", "is": "a minimum", "energy_eV": -1.41, "lengths_Å": {"Ga73–As2": 2.43, "C74–Ga5": 1.97, "Ga73–C74": 4.8}, "bonded_neighbours_Å": {"As2": "Ga4 2.42, Ga73 2.43, Ga14 2.47, Ga5 2.55", "Ga5": "C74 1.97, As3 2.45, As17 2.47, As2 2.55", "Ga73": "C82 1.95, C78 1.96, As2 2.43", "C74": "H75 1.09, H77 1.09, H76 1.09, Ga5 1.97"}, "bader_charges_e": {"As2": -0.81, "Ga5": 0.94, "Ga73": 1.14, "C74": -0.39, "sum over the atoms from the gas": -0.05}, "gap_eV": {"r²SCAN+rVV10": 1.79, "HSE06-D3(BJ)": 2.19}, "dipole_e_Å": 0.19}]}, "structures": {"about": "Positions in Å of the reacting groups and the atoms that hold them, with the vacuum along +z. The slab is periodic in its plane, so two bonded atoms may be printed a cell apart. The minima and saddles are r²SCAN+rVV10's.", "the path's start": "As2 4.00 1.17 15.52; As3 7.99 1.16 15.50; Ga4 2.00 2.36 14.86; Ga5 6.00 2.36 14.86; Ga14 4.00 -0.05 13.36; As17 5.99 4.17 13.26; Ga73 4.20 2.89 19.40; C74 5.82 3.74 18.69; H75 6.13 4.52 19.40; H76 6.66 3.05 18.61; H77 5.66 4.23 17.73; C78 4.37 1.49 20.77; H79 4.46 1.97 21.75; H80 3.49 0.84 20.81; H81 5.26 0.88 20.64; C82 2.43 3.56 18.91; H83 2.44 4.14 17.98; H84 1.69 2.76 18.83; H85 2.08 4.23 19.70", "the path's end": "As2 4.03 1.32 15.24; As3 8.00 1.13 15.50; Ga4 1.87 2.34 14.82; Ga5 6.15 2.74 15.38; Ga14 4.00 -0.09 13.22; As17 6.00 4.11 13.33; Ga73 3.90 -0.58 16.75; C74 5.94 3.75 17.06; H75 5.02 4.33 17.06; H76 5.93 3.05 17.90; H77 6.78 4.44 17.19; C78 5.62 -1.24 17.41; H79 5.94 -0.59 18.23; H80 5.53 -2.26 17.79; H81 6.42 -1.18 16.66; C82 2.18 -1.27 17.36; H83 1.81 -0.61 18.15; H84 1.41 -1.27 16.59; H85 2.30 -2.27 17.78"}, "notes_on_the_results": {"doubts": ["Off the path, the search met a minimum at -1.14 eV in r²SCAN+rVV10, in which bonds have already changed (Ga73–C82 parted). So there may be an easier way, and no value counts from it."]}, "run_times": ["relaxations with the learned potential PET-MAD and D3(BJ) (72 atoms): 32 s on 8 vCPUs (AMD EPYC).", "search for the step's paths with the learned potential PET-MAD and D3(BJ) (85 atoms): 1,712 s on 16 vCPUs (AMD EPYC).", "r²SCAN+rVV10 relaxation in our DFT code, with the learned potential PET-MAD choosing the steps, 4 runs (72 to 85 atoms): 72 to 468 s each on 16 vCPUs (AMD EPYC).", "r²SCAN+rVV10 single point in our DFT code, with a search for lower electronic states, 6 runs (72 to 85 atoms): 143 to 767 s each on 16 vCPUs (AMD EPYC, Intel Xeon).", "r²SCAN+rVV10 relaxation of a molecule in our DFT code, with the learned potential PET-MAD choosing the steps (13 atoms): 19 s on 8 vCPUs (AMD EPYC).", "r²SCAN+rVV10 single point of a molecule in our DFT code, with a search for lower electronic states (13 atoms): 30 s on 8 vCPUs (AMD EPYC).", "r²SCAN+rVV10 search for saddles and their ends in our DFT code, with the learned potential PET-MAD choosing the steps (85 atoms): 2,078 s on 16 vCPUs (AMD EPYC).", "rev-vdW-DF2 single point of a molecule in our DFT code, with a search for lower electronic states (13 atoms): 15 s on 8 vCPUs (AMD EPYC).", "RPBE single point of a molecule in our DFT code, with a search for lower electronic states (13 atoms): 14 s on 8 vCPUs (AMD EPYC).", "HSE06-D3(BJ) single point of a molecule in our DFT code, with a search for lower electronic states (13 atoms): 25 s on 8 vCPUs (AMD EPYC).", "ωB97M-V single point of a molecule in our DFT code, with a search for lower electronic states (13 atoms): 55 s on 8 vCPUs (AMD EPYC).", "rev-vdW-DF2 single point in our DFT code, with a search for lower electronic states (72 atoms): 117 s on 16 vCPUs (AMD EPYC).", "RPBE single point in our DFT code, with a search for lower electronic states (72 atoms): 109 s on 16 vCPUs (AMD EPYC).", "HSE06-D3(BJ) single point in our DFT code, with a search for lower electronic states (72 atoms): 21 s on one H200.", "ωB97M-V single point in our DFT code, with a search for lower electronic states (72 atoms): 57 s on one H200.", "rev-vdW-DF2 single points on 2 structures in our DFT code, with a search for lower electronic states (85 atoms): 272 s on 16 vCPUs (AMD EPYC).", "RPBE single points on 2 structures in our DFT code, with a search for lower electronic states (85 atoms): 207 s on 16 vCPUs (AMD EPYC).", "HSE06-D3(BJ) single points on 2 structures in our DFT code, with a search for lower electronic states (85 atoms): 53 s on one H100.", "ωB97M-V single points on 2 structures in our DFT code, with a search for lower electronic states (85 atoms): 148 s on one H100.", "r²SCAN+rVV10 force constants by finite differences in our DFT code, 3 runs (72 to 85 atoms): 669 to 2,304 s each on 16 vCPUs (AMD EPYC).", "r²SCAN+rVV10 force constants by finite differences in our DFT code (13 atoms): 217 s on 8 vCPUs (AMD EPYC)."]}